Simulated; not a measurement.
{"formula": "VAuGa", "space_group": "C2/m", "property": "magnetic ground state among collinear orders", "method": {"name": "r²SCAN", "program": "dft", "known_error": "On metals of V to Ni other than oxides and halides in our tests, it told rightly whether a magnet has a net moment or is an antiferromagnet in 82 of 96, made strong magnets' net moments 14% too large on average, and gave moments to 13 of 22 that have no magnetic order. Its competing phases and elements may have used any of our builds. Put on one zero, their energies agreed within 0.13 meV per atom in nine of ten, but about one magnetic run in fifty ended in another state."}, "notes": ["The moments are spins alone, and a site's is that within a sphere whose radius is about 0.4 of its atom's shortest bond.", "A label such as V1 counts that element's sites, in the structure's order.", "The values with spin–orbit coupling rest on a further run, with no atom moved and the spins started along c. All the others leave it out.", "Plain r²SCAN's moments in the antiferromagnetic metals that we tested were about right where the measured ones are large, but 1 to 2 μB too high where those are about 2 μB or less. Plain r²SCAN also gives moments, small or large, to many metals that have no magnetic order.", "r²SCAN's large moments on V made several metals' volumes over 5% too large in our tests."], "caution": "Some of these results are doubtful; see the notes after them.", "structure": {"cell": {"a": 12.911, "b": 3.625, "c": 4.043, "beta": 96.11}, "sites": [["V", "2a", 0, 0, 0], ["V", "2d", 0, 0.5, 0.5], ["Au", "4i", 0.164, 0, 0.5743], ["Ga", "4i", 0.3459, 0, 0.9383]], "relaxed_in": "r²SCAN", "starting_structure": "a calculated one from the Alexandria database"}, "values": {"magnetic_order": "antiferromagnetic", "kind_of_order_is_decided_in_this_method": true, "net_moment_μB_per_formula_unit": 0.0, "site_moments_μB": {"V1": [1.79, -1.79], "V2": [1.83, -1.83]}, "with_spin_orbit": {"sizes_of_spin_moments_μB": {"V": 1.79}}, "without_it_on_the_same_k_points": {"sizes_of_spin_moments_μB": {"V": 1.8}}, "list_of_orders": [{"order": "the ground state's order (spins opposed in all of the V1–V2 pairs at 2.71 Å, none of the V1–V1 pairs at 3.62 Å and none of the V1–V2 pairs at 6.56 Å)", "energy_meV_per_magnetic_atom": -271}, {"order": "spins opposed in all of the V1–V2 pairs at 2.71 Å, none of the V1–V1 pairs at 3.62 Å and all of the V1–V2 pairs at 6.56 Å", "energy_meV_per_magnetic_atom": -266}, {"order": "spins opposed in half of the V1–V2 pairs at 2.71 Å, all of the V1–V1 pairs at 3.62 Å and all of the V1–V2 pairs at 6.56 Å", "energy_meV_per_magnetic_atom": -116}, {"order": "parallel spins (0.5 μB on V)", "energy_meV_per_magnetic_atom": 0}]}, "ground_state": {"method": "r²SCAN", "program": "dft", "energy_above_hull_meV_per_atom": 0}, "notes_on_the_results": {"notes": ["By their coarse meshes of k-points, the list's energies can be several meV off.", "Spins are opposed in all of the V1–V2 pairs at 2.71 Å and in none of the V1–V1 pairs at 3.62 Å. The spins form alternating (1 0 −1) layers, 2.0 Å apart.", "This is the lowest state found from 20 collinear starts. The list's distances and energies, per V, are from rougher runs with fewer k-points, on one structure close to the final one. With the two compared states relaxed and with the full k-points, this state lies 251 meV per V below parallel spins. The list leaves out further states, from −52 up."]}}